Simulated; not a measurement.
{"formula": "K2Cu3Zn(PO4)3F", "space_group": "P2_1/m", "property": "effective masses", "method": {"name": "r²SCAN without spin–orbit coupling or phonons, as the bare bands' conductivity masses, averaged over each edge's carriers at 300 K", "program": "The DFT code and BoltzTraP2 26.3.1"}, "notes": ["A carrier's mass is the harmonic mean over directions.", "The distance to the next band is the least at one k-point, among the states within 0.1 eV of the edge.", "The moments are held in their order, which a real crystal may have lost at 300 K. Another order, even of nearly the same energy, can halve or double a heavy mass.", "Values are capped at 50 mₑ. A heavier mass is only rough, and the interpolation's noise can make it far too light.", "Coordinates of k are in the reciprocal axes of the conventional cell.", "The remaining notes are on the crystal's structure and ground state.", "r²SCAN can choose the wrong magnetic order, or give one to a crystal that really has none."], "caution": "Some of these results are doubtful; see the notes after them.", "values": {"electron_mass_mₑ": "over 50", "electron_masses_by_direction_mₑ": {"along b": 33, "at 6° from the normal to the bc plane": "over 50", "at 6° from c": "over 50"}, "electron_density_of_states_mass_mₑ": 18, "effective_density_of_conduction_states_at_300_K_per_cm3": 1.9e+21, "conduction_bottom_at": "zone-boundary point k = (0.5, 0.5, 0)", "distance_to_the_next_conduction_band_of_its_spin_eV": 0.02, "hole_mass_mₑ": 10, "hole_masses_by_direction_mₑ": {"at 2° from the normal to the bc plane": 4.6, "along b": 17, "at 2° from c": "over 50"}, "hole_density_of_states_mass_mₑ": 9.7, "effective_density_of_valence_states_at_300_K_per_cm3": 7.5e+20, "valence_top_at": "zone-boundary point k = (0.5, 0.5, −0.5)", "distance_to_the_next_valence_band_of_its_spin_eV": 0.0}, "structure": {"cell": {"a": 4.885, "b": 14.414, "c": 7.898, "beta": 90.09}, "sites": [["K", "2a", 0, 0, 0], ["K", "2e", 0.0523, 0.25, 0.3642], ["Cu", "2c", 0, 0, 0.5], ["Cu", "4f", 0.4315, 0.637, 0.3555], ["Zn", "2e", 0.5315, 0.25, 0.0475], ["P", "2e", 0.0267, 0.25, 0.8226], ["P", "4f", 0.4977, 0.5669, 0.7045], ["O", "2e", 0.3452, 0.25, 0.8283], ["O", "2e", 0.9197, 0.25, 1.0061], ["O", "4f", 0.064, 0.662, 0.2726], ["O", "4f", 0.1916, 0.5768, 0.6594], ["O", "4f", 0.331, 0.0791, 0.4637], ["O", "4f", 0.4158, 0.1408, 0.1694], ["O", "4f", 0.4405, 0.5285, 0.2184], ["F", "2e", 0.5609, 0.25, 0.5124]], "relaxed_in": "r²SCAN", "starting_structure": "a measured one from the Crystallography Open Database"}, "ground_state": {"method": "r²SCAN", "program": "dft", "energy_above_hull_meV_per_atom": 0, "magnetic_order": "antiferromagnetic"}, "notes_on_the_results": {"notes": ["Electrons, whose edge lies at the zone-boundary point k = (0.5, 0.5, 0): 33.2 mₑ along b, 56 at 6° from the normal to the bc plane and 300 at 6° from c, with a harmonic mean of 59. Their density-of-states mass, with all bands and valleys, is 17.8 mₑ. At the edge's own wavevector, the next band of its spin lies 0.14 eV higher. Among the states within 0.1 eV of the edge, that vertical distance falls to about 0.02 eV.", "Holes, whose edge lies at the zone-boundary point k = (0.5, 0.5, −0.5): 4.59 mₑ at 2° from the normal to the bc plane, 17.1 along b and 57 at 2° from c, with a harmonic mean of 10.2. Their density-of-states mass, with all bands and valleys, is 9.67 mₑ. At the edge's own wavevector, the next band of its spin lies 0.05 eV lower. Among the states within 0.1 eV of the edge, that vertical distance falls to zero.", "The gap of these bands, 1.71 eV, is well under HSE06's, 4.05, but HSE06 can overstate the gaps of such compounds, so either may be the nearer.", "The remaining notes are on the crystal's structure and ground state.", "Without a U, the gap in r²SCAN of a compound with moments on an open d shell can be several times too narrow."], "on_the_method": {"known_error": "We have no test on magnets or on bands as narrow as its electrons' and holes', whose masses depend strongly on the functional, and whose real carriers often hop as small polarons."}}, "run_times": {"this_property": ["r²SCAN single point with band energies, 8 runs (44 atoms, 72 k-points, spin-polarised): from 48 s (bands at 1 k-point) to 3.2 min (bands at 160 k-points) on 16 vCPUs (AMD EPYC), summing to 19 min.", "BoltzTraP2, band interpolation and Boltzmann transport (44 atoms, 22 bands, 316 irreducible k-points): 8 s on 4 vCPUs (AMD EPYC).", "Together these used 5.0 vCPU-hours."]}}